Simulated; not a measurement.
{"series": "chd* (chd is 1,3-cyclohexadiene, C6H8), on the clean faces of conductors", "what_changes": "the face", "about": "These values are gathered from the members' own records, and the series may have further members that aren't given here. A pair of members is compared in the methods that have both. The methods disagree on it if two put it in opposite orders, each by more than any stated margin, and it's otherwise too close to tell if one is within that margin. Signs are counted likewise. A percentage is null where the mean size is within the margin. Agreement between methods doesn't show that they're right.", "quantities": [{"quantity": "the energy of chd(g) → chd*, in eV", "methods_and_checks": ["Plane-wave PAW DFT. rev-vdW-DF2 made the structures and vibrations, from starts that learned potentials proposed, and r²SCAN+rVV10, optB88-vdW and RPBE are single points on those structures. optB88-vdW is close kin to rev-vdW-DF2, so their agreement shows little, and RPBE has no dispersion, so it binds large fragments too weakly. A star marks what is adsorbed. Each fragment is alone in its cell on a clean face, where a film that grows is crowded and rough. Energies are electronic, with no zero-point energy unless they say so. Against 9 binding energies of H, O and small molecules on Ru, Rh and Ir, derived from measurements, the mean absolute error was 0.33 eV (29% of the mean size) in rev-vdW-DF2, 0.49 (43%) in r²SCAN+rVV10, 0.33 (29%) in optB88-vdW and 0.29 (25%) in RPBE. In rev-vdW-DF2, all of them were too strong. RPBE's error is mostly that of NH₃ and two alkanes, which it binds too weakly or not at all. In rev-vdW-DF2, 7 differences between them of over 0.2 eV (0.61 on average) were 25% off, and 100% had the right sign. So rev-vdW-DF2 missed our pass mark (0.2 eV and 25%, with differences under 50% off and 85% right in sign). Trends between faces are barely tested. No measured case had a halogen, a precursor or a large ligand, or was on Mo or a compound."], "members": [{"member": "Al₃Ti(110)", "rev-vdW-DF2": -0.79, "r²SCAN+rVV10": -0.78, "optB88-vdW": -0.83, "RPBE": 0.19}, {"member": "C49-TiSi₂(021)", "rev-vdW-DF2": -1.38, "r²SCAN+rVV10": -1.58, "optB88-vdW": -1.32, "RPBE": 0.01}, {"member": "C54-TiSi₂(111)", "rev-vdW-DF2": -0.86, "r²SCAN+rVV10": -0.91, "optB88-vdW": -0.88, "RPBE": 0.32}, {"member": "C54-TiSi₂(131)", "rev-vdW-DF2": -1.82, "r²SCAN+rVV10": -1.94, "optB88-vdW": -1.79, "RPBE": -0.43}, {"member": "Co(0001)", "rev-vdW-DF2": -1.77, "r²SCAN+rVV10": -1.9, "optB88-vdW": -1.6, "RPBE": 0.02}, {"member": "CsCl-type RuSi(110)", "rev-vdW-DF2": -1.53, "r²SCAN+rVV10": -1.67, "optB88-vdW": -1.41, "RPBE": -0.05}, {"member": "Cu(111)", "rev-vdW-DF2": -0.69, "r²SCAN+rVV10": -1.0, "optB88-vdW": -0.75, "RPBE": 0.54}, {"member": "Ir(100)", "rev-vdW-DF2": -2.98, "r²SCAN+rVV10": -3.4, "optB88-vdW": -2.84, "RPBE": -1.36}, {"member": "Ir(111)", "rev-vdW-DF2": -2.53, "r²SCAN+rVV10": -2.96, "optB88-vdW": -2.38, "RPBE": -0.81}, {"member": "Ir(211)", "rev-vdW-DF2": -3.42, "r²SCAN+rVV10": -3.89, "optB88-vdW": -3.31, "RPBE": -2.04}, {"member": "Mo(110)", "rev-vdW-DF2": -2.67, "r²SCAN+rVV10": -3.04, "optB88-vdW": -2.45, "RPBE": -1.0}, {"member": "Mo(111)", "rev-vdW-DF2": -2.48, "r²SCAN+rVV10": -2.82, "optB88-vdW": -2.37, "RPBE": -0.95}, {"member": "Mo(321)", "rev-vdW-DF2": -2.97, "r²SCAN+rVV10": -3.34, "optB88-vdW": -2.87, "RPBE": -1.69}, {"member": "Mo₃Si(110)", "rev-vdW-DF2": -1.43, "r²SCAN+rVV10": -1.52, "optB88-vdW": -1.4, "RPBE": -0.1}, {"member": "Mo₅Si₃(110)", "rev-vdW-DF2": -1.84, "r²SCAN+rVV10": -2.03, "optB88-vdW": -1.77, "RPBE": -0.49}, {"member": "Ni(111)", "rev-vdW-DF2": -1.8, "r²SCAN+rVV10": -1.96, "optB88-vdW": -1.71, "RPBE": -0.13}, {"member": "Pt(111)", "rev-vdW-DF2": -2.43, "r²SCAN+rVV10": -2.92, "optB88-vdW": -2.32, "RPBE": -0.74}, {"member": "Rh(100)", "rev-vdW-DF2": -2.68, "r²SCAN+rVV10": -3.12, "optB88-vdW": -2.59, "RPBE": -1.02}, {"member": "Rh(111)", "rev-vdW-DF2": -2.4, "r²SCAN+rVV10": -2.81, "optB88-vdW": -2.3, "RPBE": -0.7}, {"member": "Rh(211)", "rev-vdW-DF2": -2.94, "r²SCAN+rVV10": -3.33, "optB88-vdW": -2.88, "RPBE": -1.52}, {"member": "Ru(0001)", "rev-vdW-DF2": -2.48, "r²SCAN+rVV10": -2.89, "optB88-vdW": -2.29, "RPBE": -0.72}, {"member": "Ru(10-11)", "note": "In DFT 1 of its 5 starts didn't stay whole, and the lowest of those became cyclo[CH2CHCHCHCHCH]* + H*, so this minimum may be a high and short-lived one, whose energy is no guide to how strongly the face binds it.", "rev-vdW-DF2": -2.73, "r²SCAN+rVV10": -3.18, "optB88-vdW": -2.5, "RPBE": -0.89}, {"member": "Ru(10-15)", "rev-vdW-DF2": -3.05, "r²SCAN+rVV10": -3.44, "optB88-vdW": -2.97, "RPBE": -1.6}, {"member": "RuAl(100)", "rev-vdW-DF2": -1.75, "r²SCAN+rVV10": -1.69, "optB88-vdW": -1.82, "RPBE": -0.72}, {"member": "RuAl(110)", "rev-vdW-DF2": -2.12, "r²SCAN+rVV10": -2.31, "optB88-vdW": -2.0, "RPBE": -0.72}, {"member": "TiN(100)", "rev-vdW-DF2": -0.79, "r²SCAN+rVV10": -0.99, "optB88-vdW": -0.93, "RPBE": 0.51}, {"member": "TiSi(210)", "rev-vdW-DF2": -1.23, "r²SCAN+rVV10": -1.26, "optB88-vdW": -1.18, "RPBE": 0.14}, {"member": "Ti₅Si₃(0001)", "note": "It has no spin in r²SCAN+rVV10, which would make the slab a stronger magnet. Its energy includes rev-vdW-DF2's change with spin less the clean slab's, of -0.02 eV. It had the program's warning on its electronic state: unconfirmed state.", "rev-vdW-DF2": -2.56, "r²SCAN+rVV10": -2.68, "optB88-vdW": -2.43, "RPBE": -0.91}, {"member": "W(110)", "rev-vdW-DF2": -2.73, "r²SCAN+rVV10": -3.2, "optB88-vdW": -2.49, "RPBE": -1.13}, {"member": "hexagonal MoSi₂(10-11)", "rev-vdW-DF2": -1.47, "r²SCAN+rVV10": -1.69, "optB88-vdW": -1.46, "RPBE": -0.42}, {"member": "tetragonal MoSi₂(110)", "rev-vdW-DF2": -1.95, "r²SCAN+rVV10": -2.09, "optB88-vdW": -1.83, "RPBE": -0.37}, {"member": "tetragonal MoSi₂(112)", "rev-vdW-DF2": -2.0, "r²SCAN+rVV10": -2.14, "optB88-vdW": -2.01, "RPBE": -0.87}, {"member": "tetragonal WSi₂(112)", "rev-vdW-DF2": -2.13, "r²SCAN+rVV10": -2.31, "optB88-vdW": -2.14, "RPBE": -0.99}, {"member": "β-Mo₂N(001)", "rev-vdW-DF2": -2.74, "r²SCAN+rVV10": -3.02, "optB88-vdW": -2.65, "RPBE": -1.05}, {"member": "γ-TiAl(110)", "rev-vdW-DF2": -0.65, "r²SCAN+rVV10": -0.67, "optB88-vdW": -0.69, "RPBE": 0.19}], "agreement": {"margin": 0.05, "all methods but RPBE": {"on_each_member's_sign": {"agree": 35, "disagree": 0}, "on_each_pair's_order": {"agree": 539, "disagree": 16, "too_close_to_tell": 40}}, "all methods": {"on_each_member's_sign": {"agree": 26, "disagree": 6, "too_close_to_tell": 3}, "on_each_pair's_order": {"agree": 499, "disagree": 50, "too_close_to_tell": 46}}, "r²SCAN+rVV10 against rev-vdW-DF2": {"on_each_member's_sign": {"agree": 35, "disagree": 0}, "on_each_pair's_order": {"agree": 550, "disagree": 8, "too_close_to_tell": 37}, "mean_difference": -0.248, "mean_absolute_difference_as_percent_of_the_mean_size": 12.3, "mean_absolute_difference_in_changes_between_members_as_percent_of_their_mean_size": 21.1}, "optB88-vdW against rev-vdW-DF2": {"on_each_member's_sign": {"agree": 35, "disagree": 0}, "on_each_pair's_order": {"agree": 553, "disagree": 0, "too_close_to_tell": 42}, "mean_difference": 0.0751, "mean_absolute_difference_as_percent_of_the_mean_size": 4.7, "mean_absolute_difference_in_changes_between_members_as_percent_of_their_mean_size": 11.4}, "RPBE against rev-vdW-DF2": {"on_each_member's_sign": {"agree": 26, "disagree": 6, "too_close_to_tell": 3}, "on_each_pair's_order": {"agree": 512, "disagree": 27, "too_close_to_tell": 56}, "mean_difference": 1.44, "mean_absolute_difference_as_percent_of_the_mean_size": 70.1, "mean_absolute_difference_in_changes_between_members_as_percent_of_their_mean_size": 33.5}}}]}